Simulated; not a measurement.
{"formula": "AgV4Te8", "space_group": "F-43m", "property": "Bader charges", "method": {"name": "r²SCAN+rVV10, with Bader's analysis of the density", "program": "our DFT code", "known_error": "In our tests on over 100 crystals, our DFT code's and VASP's mean charges of an element differed by 0.01 e in the median, and by about 0.3 e at most, in perchlorates, where our DFT code's match a calculation with all the electrons."}, "notes": ["Sites are numbered by element in the order of the structure's list, and are given only where an element's atoms differ by 0.05 e or more.", "A Bader charge is not an oxidation state: in a salt it's usually smaller, and in an alloy it also counts how the atoms share the space.", "Our own script averages the atoms' charges, and gives any maximum of the density on a bond between two like atoms of a non-metal or metalloid to those atoms.", "Electrons between the atoms, as in an electride, count as an atom's unless the density has a maximum there.", "The values leave out spin–orbit coupling.", "The remaining notes are on the crystal's structure and ground state.", "r²SCAN+rVV10 can give a metal moments that are too large, or that the real one lacks, and can choose the wrong order."], "caution": "The crystal's structure or ground state is in some doubt; see the notes after the results.", "values": {"mean_charges_e": {"Ag": 0.06, "V": 1.14, "Te": -0.58}, "charges_of_unlike_sites_e": {"Te1": -0.5, "Te2": -0.66}, "mean_basin_volumes_Å3": {"Ag": 23.3, "V": 11.8, "Te": 33.5}}, "structure": {"cell": {"a": 11.064}, "sites": [["Ag", "4a", 0, 0, 0], ["V", "16e", 0.3912, 0.3912, 0.3912], ["Te", "16e", 0.1397, 0.1397, 0.1397], ["Te", "16e", 0.6305, 0.6305, 0.6305]], "relaxed_in": "r²SCAN+rVV10", "starting_structure": "a calculated one from the Alexandria database"}, "ground_state": {"method": "r²SCAN+rVV10", "program": "our DFT code", "energy_above_hull_meV_per_atom": 71, "magnetic_order": "ferromagnetic"}, "notes_on_the_results": {"notes": ["The remaining notes are on the crystal's structure and ground state.", "The V ions lie on a symmetry axis and, by a rough count from the net moment, may have their d level partly filled, and no run started from a Jahn–Teller distortion that alternates from ion to ion. So r²SCAN+rVV10 could have missed a gap that needs such a distortion, or an order of the orbitals or charges."]}, "run_times": {"this_property": ["Our DFT code, r²SCAN+rVV10 single point with Bader charges (13 atoms, 7×7×7 k-mesh, spin-polarised): 38 s on 16 vCPUs (AMD EPYC)."]}}